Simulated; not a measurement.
{"formula": "Nb3SeI3Br3Cl", "space_group": "P3m1", "property": "spin–orbit splittings at the band edges", "method": {"name": "r²SCAN with spin–orbit coupling", "program": "dft", "known_error": "In our tests on 11 semiconductors with no atom heavier than tellurium, r²SCAN's split-off energies were typically 5% under the measured ones (in Carrier and Wei, arXiv:cond-mat/0403409), while its gaps are usually too narrow, and its spin splittings have had only one test against measurement (Sakano et al., arXiv:1205.3005)."}, "notes": ["The bands, and so the gap, were made self-consistent with spin–orbit coupling, with no atom moved.", "Coordinates of k are in the reciprocal axes of the conventional cell."], "caution": "The crystal's structure or ground state is in some doubt; see the notes after the results.", "values": {"r²SCAN_gap_without_the_coupling_eV": 0.88, "r²SCAN_gap_with_the_coupling_eV": 0.82, "valence_top_at": "near k = (0, 0, 0.08)", "conduction_bottom_at": "Γ", "valence_spin_splitting_meV": 18, "valence_spin_splitting_coefficient_α_eV_Å": 0.12, "conduction_spin_splitting_meV": 0, "conduction_spin_splitting_coefficient_α_eV_Å": "under 0.05"}, "structure": {"cell": {"a": 7.331, "c": 6.596}, "sites": [["Nb", "3d", 0.1332, 0.8668, 0], ["Se", "1a", 0, 0, 0.2821], ["I", "3d", 0.5024, 0.4976, 0.2451], ["Br", "3d", 0.8323, 0.1677, 0.7458], ["Cl", "1b", "1/3", "2/3", 0.8197]], "relaxed_in": "r²SCAN+rVV10", "starting_structure": "a calculated one from the Open Quantum Materials Database"}, "ground_state": {"method": "r²SCAN+rVV10", "program": "dft", "energy_above_hull_meV_per_atom": 35, "magnetic_order": "none"}, "notes_on_the_results": {"notes": ["Without the coupling, neither edge is a threefold level that lies clear of the other bands, so no split-off energy is given.", "Spins at the valence edge: the band's two branches lie 18 meV apart. The edge lies 0.079 Å⁻¹ from Γ, where time reversal makes them meet, and 4.5 meV higher than the band there. Near Γ they part by 2αk, with a linear coefficient α of 0.12 eV Å along [0 0 1] and next to nothing across it. The two branches carry next to no spin.", "Spins at the conduction edge: the band's two branches lie within 1 meV of each other. Near Γ they have no splitting that is linear in k, or one with a coefficient under 0.05 eV Å. The fit gives about 0.035, which is too small to be resolved here.", "The remaining notes are on the crystal's structure and ground state.", "At its size, the gap in r²SCAN+rVV10 is typically 20 to 40% too narrow, by our tests, and can be under half the real one."]}, "run_times": {"this_property": ["r²SCAN single point, 2 runs (11 atoms): 12 s (48 k-points) and 25 s (150 k-points) on 4 vCPUs (Intel Xeon).", "r²SCAN single point with band energies (11 atoms, 5×5×5 k-mesh, bands at 75 k-points): 15 s on 16 vCPUs (Intel Xeon).", "r²SCAN single point with band energies (11 atoms, 5×5×5 k-mesh, bands at 17 k-points): 25 s on 4 vCPUs (Intel Xeon).", "r²SCAN+SOC single point with band energies (11 atoms, 4×4×4 k-mesh, with a search for the band edges over many further k-points): 54 s on 16 vCPUs (Intel Xeon).", "Together these used 23 vCPU-minutes."]}}